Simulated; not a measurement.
{"formula": "Ta3N5", "space_group": "Cmcm", "property": "a dopant's or impurity's charge states, levels and formation energy", "of": {"defect": "interstitial Ti"}, "series": ["Guests between the atoms in Ta3N5 (Cmcm)", "Ti between the atoms in different crystals"], "results": {"r²SCAN": {"method": {"name": "r²SCAN supercell at one k-point, searched from several starting structures in PBEsol, corrected for its size, and set against HSE06's band edges, with the energies of the states that are stable or nearly so from a larger supercell of 160 atoms", "program": "VASP 6.6.1 for the supercells and the alignment of the band edges, and our DFT code for the host's permittivities, gap in HSE06 and competing phases, with our own scripts for the search, the relaxations and the size correction", "known_error": "As it's run here, against 10 measured levels of interstitials (all in Si or Ge), this method was 0.08 eV off on average, or 7% of the gap (18% at worst), where guessing mid-gap is 27% off. Any that it didn't find in the gap (2) count as at its edge. That passed our mark. The tests of the method as it's run here weren't blind: the calculation, and our rules for which values count, were refined after results on those cases had been seen, though nothing was fitted to them. Formation energies were checked only for 8 interstitial 3d metals in Si, and were 0.43 eV (16%) from measured ones on average, and mostly too low.", "formation_energies": "They are VASP's, all lowered by 0.15 eV, which is our DFT code's difference from it on single points at a charge of +4, each with its own elements. That is because VASP's PAW files here are lighter. At a charge of 0 the shifted energy still lies about 0.10 eV below our DFT code's."}, "values": {"host_band_gap_in_HSE06_eV": 2.27, "stable_charges": [4, 3, 2, 1, 0], "further_charges_may_be_stable": true, "transition_levels": [{"charges": "+4/+3", "above_valence_band_eV": 1.51, "below_conduction_band_eV": 0.76}, {"charges": "+3/+2", "above_valence_band_eV": 1.66, "below_conduction_band_eV": 0.61}, {"charges": "+2/+1", "above_valence_band_eV": 2.18, "below_conduction_band_eV": 0.09}, {"charges": "+1/0", "above_valence_band_eV": 2.18, "below_conduction_band_eV": 0.09}], "formation_energy_with_fermi_level_at_valence_band_top_eV": {"+4": -4.98, "+3": -3.47, "+2": -1.81, "+1": 0.37, "0": 2.55}, "formation_energy_with_fermi_level_in_mid_gap_eV": -0.44, "growth_for_these_energies": {"chemical_potentials_from_elements_at_0_K_eV": {"Ti": -3.22}, "in_equilibrium_with": ["solid Ta₃N₄ (structure from our own calculations)", "solid TiTa₄N₆ (structure from our own calculations)"]}, "unpaired_electrons": {"+4": 0, "+3": 1, "+2": 2, "+1": 1, "0": 0}, "capture_of_a_carrier": {"charge_before": 3, "captures": "hole", "zero_phonon_line_eV": 1.51, "relaxation_energy_eV": 0.62, "mean_phonon_energy_meV": 48, "huang_rhys_factor": 12.9, "classical_barrier_to_nonradiative_capture_eV": 0.32, "emission_peak_if_radiative_eV": 0.89, "emission_width_at_300_K_eV": 0.48}}, "bader_charges": {"method": "Bader's partition of r²SCAN's density in our DFT code, on VASP's structures and spins, in units of e. They are usually much smaller than formal charges.", "by_the_cell's_charge": {"+4": {"guest": 2.06, "nearest_neighbours": [{"element": "N", "count": 6, "mean_charge": -1.61, "in_the_perfect_crystal": -1.59}]}, "+3": {"guest": 1.85, "nearest_neighbours": [{"element": "N", "count": 6, "mean_charge": -1.64, "in_the_perfect_crystal": -1.59}]}, "+2": {"guest": 1.7, "nearest_neighbours": [{"element": "N", "count": 6, "mean_charge": -1.66, "in_the_perfect_crystal": -1.59}]}, "+1": {"guest": 1.62, "nearest_neighbours": [{"element": "N", "count": 6, "mean_charge": -1.66, "in_the_perfect_crystal": -1.59}]}, "0": {"guest": 1.58, "nearest_neighbours": [{"element": "N", "count": 6, "mean_charge": -1.68, "in_the_perfect_crystal": -1.59}]}}}, "second_code": {"method": "Our DFT code repeated the stable states in r²SCAN as single points on VASP's structures and spins, with its own PAW files and its own energies of the elements. It then searched each for a lower electronic state, with the spin free and the atoms held. The structures, the band edges, any change in a larger supercell and any hydrogen-like estimate are taken from the first calculation, so those aren't checked.", "levels_above_valence_band": {"(+4/+3)": {"VASP_eV": 1.51, "dft_eV": 1.54, "difference_as_percent_of_the_gap": 1.3}, "(+3/+2)": {"VASP_eV": 1.66, "dft_eV": 1.68, "difference_as_percent_of_the_gap": 1.1}, "(+2/+1)": {"VASP_eV": 2.18, "dft_eV": 2.21, "difference_as_percent_of_the_gap": 1.3}, "(+1/0)": {"VASP_eV": 2.18, "dft_eV": 2.2, "difference_as_percent_of_the_gap": 0.9}}, "formation_energy_from_the_elements_in_mid_gap": {"VASP_eV": -3.51, "dft_eV": -3.66, "difference_as_percent": -4.2}, "search_by_charge": {"+4": "It found no state more than 0.05 eV lower.", "+3": "It found no state more than 0.05 eV lower.", "+2": "It found no state more than 0.05 eV lower.", "+1": "It found no state more than 0.05 eV lower.", "0": "It found no state more than 0.05 eV lower."}}, "g0w0": {"method": "Our DFT code ran G₀W₀ from r²SCAN, without spin–orbit coupling, on the host's own cell, with a k-mesh of 4×4×2, and on the defect's closed shells, with the supercell's 80 sites and one k-point. A closed shell's quasiparticle gives the level with the atoms held, and our own code corrects that for the cell's size, taking its charge as a point. VASP's energy of the relaxation that follows is added where an electron leaves, and subtracted where one arrives. A level that takes several electrons at once is the mean of its steps. These levels weren't converged in the cell's size or checked against measurements, and a d or f level can depend strongly on the functional from which G₀W₀ starts.", "host's_gap_eV": 2.08, "levels": {"(+4/+3)": {"r²SCAN's_level_as_percent_of_HSE06's_gap": 66, "G₀W₀'s_level_above_its_valence_band_eV": 1.39, "as_percent_of_its_gap": 67, "steps": [{"from_charge": 4, "to_charge": 3, "G₀W₀'s_level_with_the_atoms_held_eV": 1.67, "r²SCAN's_relaxation_energy_eV": 0.33, "change_in_a_larger_supercell_eV": 0.05}]}, "(+1/0)": {"r²SCAN's_level_as_percent_of_HSE06's_gap": 96, "G₀W₀'s_level_above_its_valence_band_eV": 2.06, "as_percent_of_its_gap": 99, "steps": [{"from_charge": 0, "to_charge": 1, "G₀W₀'s_level_with_the_atoms_held_eV": 1.85, "r²SCAN's_relaxation_energy_eV": 0.26, "change_in_a_larger_supercell_eV": -0.05}]}}}}, "HSE06": {"method": {"name": "HSE06 supercell at one k-point, with the atoms relaxed from where r²SCAN left them after a search in PBEsol, and corrected for its size, with r²SCAN's changes of energy in a larger supercell of 160 atoms", "program": "Our DFT code, after the semilocal runs in VASP 6.6.1, with our own scripts for the search, the relaxations and the size correction", "known_error": "As it's run here, against 9 measured levels of interstitials (all in Si or Ge), this method was 0.13 eV off on average, or 12% of the gap (28% at worst), where guessing mid-gap is 26% off. Any that it didn't find in the gap (2) count as at its edge. That missed our pass mark, since it lacked over a fifth of the levels. It gave no value for 1 more. The tests of the method as it's run here weren't blind: the calculation, and our rules for which values count, were refined after results on those cases had been seen, though nothing was fitted to them."}, "values": {"host_band_gap_eV": 2.27, "stable_charges": null, "transition_levels": [{"charges": "+4/+3", "above_valence_band_eV": 1.38, "below_conduction_band_eV": 0.9}, {"charges": "+3/+2", "above_valence_band_eV": 1.71, "below_conduction_band_eV": 0.56}, {"charges": "+2/+1", "above_valence_band_eV": null, "below_conduction_band_eV": null}, {"charges": "+1/0", "above_valence_band_eV": null, "below_conduction_band_eV": null}], "capture_of_a_carrier": {"charge_before": 3, "captures": "hole", "zero_phonon_line_eV": 1.38, "relaxation_energy_eV": 0.75, "mean_phonon_energy_meV": 53, "huang_rhys_factor": 14.2, "classical_barrier_to_nonradiative_capture_eV": 0.13, "emission_peak_if_radiative_eV": 0.62, "emission_width_at_300_K_eV": 0.53}}}, "DD-RSH-CAM": {"method": {"name": "DD-RSH-CAM supercell at one k-point, with the atoms relaxed from where r²SCAN left them after a search in PBEsol, and corrected for its size, with r²SCAN's changes of energy in a larger supercell of 160 atoms", "program": "Our DFT code, after the semilocal runs in VASP 6.6.1, with our own scripts for the search, the relaxations and the size correction", "known_error": "As it's run here, against 9 measured levels of interstitials (all in Si or Ge), this method was 0.23 eV off on average, or 20% of the gap (54% at worst), and mostly too high, where guessing mid-gap is 26% off. Any that it didn't find in the gap (2) count as at its edge. That missed our pass mark, since it lacked over a fifth of the levels. It gave no value for 1 more. The tests of the method as it's run here weren't blind: the calculation, and our rules for which values count, were refined after results on those cases had been seen, though nothing was fitted to them."}, "values": {"host_band_gap_eV": 2.31, "stable_charges": null, "transition_levels": [{"charges": "+4/+3", "above_valence_band_eV": 1.39, "below_conduction_band_eV": 0.92}, {"charges": "+3/+2", "above_valence_band_eV": 1.76, "below_conduction_band_eV": 0.55}, {"charges": "+2/+1", "above_valence_band_eV": null, "below_conduction_band_eV": null}, {"charges": "+1/0", "above_valence_band_eV": null, "below_conduction_band_eV": null}], "capture_of_a_carrier": {"charge_before": 3, "captures": "hole", "zero_phonon_line_eV": 1.39, "relaxation_energy_eV": 0.77, "mean_phonon_energy_meV": 53, "huang_rhys_factor": 14.5, "classical_barrier_to_nonradiative_capture_eV": 0.13, "emission_peak_if_radiative_eV": 0.62, "emission_width_at_300_K_eV": 0.54}}}}, "agreement": "This defect has no settled list of stable charges in HSE06 or DD-RSH-CAM, so the functionals aren't compared on those, or on whether it has donor or acceptor levels. Of the levels that can be compared, (+4/+3) differs most: r²SCAN, HSE06 and DD-RSH-CAM put it 67%, 61% and 60% of the way up their gaps, and differ by 7% of the gap. Levels that aren't settled in HSE06 and DD-RSH-CAM are left out of this comparison, and may differ more. These results aren't independent: the hybrids start from r²SCAN's structures and spins, or from each other's, and try no other charge, and r²SCAN takes HSE06's band edges.", "formation_energy_from_the_elements_in_mid_gap": {"about": "The guest comes from its element at 0 K, and any atom that it replaces returns to its own, so no compound limits their chemical potentials. The Fermi level is in the middle of HSE06's gap, and each method has its own lowest charge there. The elements have r²SCAN's structures and magnetic orders in each method, but for weak moments and moves worth under 0.05 eV, and any change that r²SCAN found in a larger supercell is added in each. Unless it's noted otherwise, the r²SCAN and rev-vdW-DF2 values are VASP's, shifted by our DFT code's difference from it on single points in r²SCAN. The HSE06 value comes from the same code and supercells as its levels, with no dispersion forces. The rev-vdW-DF2 value comes from single points in VASP on r²SCAN's structures and spins, at each charge within 0.5 eV of the lowest in r²SCAN. HSE06's and rev-vdW-DF2's formation energies haven't been checked against measurements.", "r²SCAN": {"program": "VASP, shifted towards our DFT code", "charge": 4, "energy_eV": -3.66}, "HSE06": {"no_value": "It isn't settled in this method."}, "rev-vdW-DF2": {"program": "VASP, shifted towards our DFT code", "charge": 4, "energy_eV": -3.37}, "agreement": {"on_the_sign": "they agree", "spread_eV": 0.29, "spread_as_percent_of_the_mean_size": 8}}, "explaining_quantities": {"about": "These are for the first supercell, and the charges that came out stable, except those whose energy is only an estimate. Each functional relaxes from the last one's structure, and stops once it's predicted to gain under 8 meV more (16 in r²SCAN, after its first step), so distances may be a few hundredths of an Å off its own minimum, or still the last one's. One k-point can split bonds that should be equal, by as much as 6% for a soft centre in a narrow gap, and so a splitting of that size doesn't show a real distortion. A guest's move off its site may be false too. Orbitals are Kohn–Sham ones at the supercell's one k-point, which misses the band edges, and count from that functional's own valence-band top with no correction for the cell's charge, so they aren't transition levels. The nearest atoms needn't all be bonded.", "host_band_edges_on_r²SCAN's_structure_with_the_mean_potentials_aligned": {"r²SCAN": {"valence_band_top_eV": 0.0, "conduction_band_bottom_eV": 1.58}, "HSE06": {"valence_band_top_eV": -0.42, "conduction_band_bottom_eV": 1.85}}, "host_static_permittivity_in_r²SCAN_principal_values": [33.6, 38.1, 57.0], "r²SCAN": {"moments_and_shares": "within VASP's atomic spheres", "by_charge": {"+4": {"nearest_atoms_Å": {"N": [2.1, 2.13, 2.16, 2.16, 2.21, 2.22]}, "largest_move_of_a_host_atom_Å": 0.42, "the_cell's_moment_μB": 0, "highest_filled_orbital": {"eV": -0.3, "percent_on_the_guest": 0}, "lowest_empty_orbital": {"eV": 1.46, "percent_on_the_guest": 51}}, "+3": {"nearest_atoms_Å": {"N": [2.21, 2.22, 2.22, 2.23, 2.27, 2.27]}, "largest_move_of_a_host_atom_Å": 0.32, "the_cell's_moment_μB": 1, "moment_on_the_guest_μB": 0.65, "highest_filled_orbital": {"eV": 0.85, "percent_on_the_guest": 61}, "lowest_empty_orbital": {"eV": 1.66, "percent_on_the_guest": 47}}, "+2": {"nearest_atoms_Å": {"N": [2.22, 2.23, 2.23, 2.25, 2.33, 2.34]}, "largest_move_of_a_host_atom_Å": 0.25, "the_cell's_moment_μB": 2, "moment_on_the_guest_μB": 1.1, "highest_filled_orbital": {"eV": 1.22, "percent_on_the_guest": 55}, "lowest_empty_orbital": {"eV": 1.97, "percent_on_the_guest": 13}}, "+1": {"nearest_atoms_Å": {"N": [2.23, 2.24, 2.26, 2.27, 2.32, 2.35]}, "largest_move_of_a_host_atom_Å": 0.27, "the_cell's_moment_μB": 1, "moment_on_the_guest_μB": 0.59, "highest_filled_orbital": {"eV": 1.53, "percent_on_the_guest": 33}, "lowest_empty_orbital": {"eV": 1.98, "percent_on_the_guest": 13}}, "0": {"nearest_atoms_Å": {"N": [2.19, 2.23, 2.26, 2.3, 2.32, 2.39]}, "largest_move_of_a_host_atom_Å": 0.25, "the_cell's_moment_μB": 0, "highest_filled_orbital": {"eV": 1.61, "percent_on_the_guest": 33}, "lowest_empty_orbital": {"eV": 2.05, "percent_on_the_guest": 1}}}}, "HSE06": {"moments_and_shares": "Hirshfeld's and Voronoi's, in our DFT code", "by_charge": {"+4": {"is_settled": false, "nearest_atoms_Å": {"N": [2.08, 2.12, 2.15, 2.15, 2.21, 2.21]}, "largest_move_of_a_host_atom_Å": 0.43, "the_cell's_moment_μB": 0, "highest_filled_orbital": {"eV": -0.32, "percent_on_the_guest": 0}, "lowest_empty_orbital": {"eV": 2.21, "percent_on_the_guest": 37}}, "+3": {"is_settled": false, "nearest_atoms_Å": {"N": [2.21, 2.22, 2.23, 2.23, 2.27, 2.28]}, "largest_move_of_a_host_atom_Å": 0.31, "the_cell's_moment_μB": 1, "moment_on_the_guest_μB": 0.72, "highest_filled_orbital": {"eV": 0.52, "percent_on_the_guest": 55}, "lowest_empty_orbital": {"eV": 2.48, "percent_on_the_guest": 30}}, "+2": {"is_settled": false, "nearest_atoms_Å": {"N": [2.23, 2.25, 2.25, 2.26, 2.35, 2.36]}, "largest_move_of_a_host_atom_Å": 0.24, "the_cell's_moment_μB": 2, "moment_on_the_guest_μB": 1.21, "highest_filled_orbital": {"eV": 1.19, "percent_on_the_guest": 48}, "lowest_empty_orbital": {"eV": 2.72, "percent_on_the_guest": 7}}}}, "DD-RSH-CAM": {"moments_and_shares": "Hirshfeld's and Voronoi's, in our DFT code", "by_charge": {"+4": {"is_settled": false, "nearest_atoms_Å": {"N": [2.08, 2.12, 2.14, 2.14, 2.2, 2.21]}, "largest_move_of_a_host_atom_Å": 0.44, "the_cell's_moment_μB": 0, "highest_filled_orbital": {"eV": -0.31, "percent_on_the_guest": 0}, "lowest_empty_orbital": {"eV": 2.36, "percent_on_the_guest": 32}}, "+3": {"is_settled": false, "nearest_atoms_Å": {"N": [2.21, 2.22, 2.22, 2.23, 2.28, 2.28]}, "largest_move_of_a_host_atom_Å": 0.31, "the_cell's_moment_μB": 1, "moment_on_the_guest_μB": 0.76, "highest_filled_orbital": {"eV": 0.3, "percent_on_the_guest": 54}, "lowest_empty_orbital": {"eV": 2.61, "percent_on_the_guest": 24}}, "+2": {"is_settled": false, "nearest_atoms_Å": {"N": [2.24, 2.25, 2.25, 2.26, 2.38, 2.38]}, "largest_move_of_a_host_atom_Å": 0.22, "the_cell's_moment_μB": 2, "moment_on_the_guest_μB": 1.26, "highest_filled_orbital": {"eV": 1.1, "percent_on_the_guest": 48}, "lowest_empty_orbital": {"eV": 2.78, "percent_on_the_guest": 4}}}}}, "structure": {"host": {"relaxed_in": "r²SCAN", "relaxed_by": "our DFT code", "cell": {"a": 3.872, "b": 10.262, "c": 10.298}, "sites": [["Ta", "4c", 0, 0.1966, 0.25], ["Ta", "8f", 0, 0.1334, 0.56], ["N", "4c", 0, 0.763, 0.25], ["N", "8f", 0, 0.047, 0.1187], ["N", "8f", 0, 0.3079, 0.0741]], "starting_structure": "a measured one from the Crystallography Open Database"}, "defect_in_r²SCAN": {"supercell_vectors_Å": [[0.0, -10.262, 0.0], [0.0, 0.0, 10.298], [-9.681, -5.131, 0.0]], "the_16_nearest_atoms_from_the_guest_by_charge_Å": {"+4": [["N", 0.0, -1.49, 1.48], ["N", 0.0, -1.48, -1.53], ["N", -1.62, 0.68, 1.25], ["N", 1.62, 0.69, 1.25], ["N", -1.64, 0.69, -1.31], ["N", 1.64, 0.69, -1.32], ["N", 0.0, 2.99, -0.03], ["N", 1.96, -2.27, -0.03], ["Ta", 1.95, 2.31, -0.04], ["N", -1.96, -2.32, -0.03], ["Ta", -0.03, -3.03, -0.04], ["Ta", 1.99, -1.19, 1.96], ["Ta", -1.96, 2.32, -0.04], ["Ta", -1.99, -1.19, 1.97], ["Ta", 1.98, -1.19, -2.01], ["Ta", -1.98, -1.18, -2.02]], "+3": [["N", 1.62, 0.76, 1.3], ["N", -1.64, 0.76, 1.29], ["N", 1.62, 0.77, -1.31], ["N", -1.64, 0.76, -1.31], ["N", -0.02, -1.52, 1.68], ["N", -0.01, -1.52, -1.69], ["N", 1.91, -2.09, -0.01], ["Ta", -0.04, -2.87, -0.01], ["N", -1.95, -2.13, 0.0], ["Ta", 1.96, -1.1, 2.01], ["Ta", 1.96, -1.1, -2.03], ["Ta", 1.89, 2.38, -0.01], ["Ta", -2.0, -1.1, 2.01], ["Ta", -1.99, -1.1, -2.02], ["Ta", -1.93, 2.38, -0.01], ["N", -0.02, 3.14, -0.01]], "+2": [["N", -1.68, 0.65, 1.3], ["N", -1.68, 0.65, -1.32], ["N", 1.7, 0.64, 1.3], ["N", 1.7, 0.65, -1.32], ["N", 0.01, -1.64, 1.66], ["N", 0.01, -1.64, -1.67], ["Ta", 1.93, 2.26, -0.01], ["Ta", -1.92, 2.26, -0.01], ["Ta", 0.0, -2.99, -0.01], ["N", 0.0, 3.0, -0.01], ["N", 1.97, -2.31, -0.01], ["Ta", -1.96, -1.23, 1.98], ["N", -1.95, -2.34, -0.01], ["Ta", -1.95, -1.22, -2.0], ["Ta", 1.98, -1.22, 1.98], ["Ta", 1.98, -1.22, -2.0]], "+1": [["N", -1.69, 0.7, 1.29], ["N", 1.69, 0.7, 1.29], ["N", -1.69, 0.7, -1.34], ["N", 1.69, 0.71, -1.35], ["N", -0.01, -1.59, 1.68], ["N", -0.01, -1.59, -1.72], ["Ta", -0.04, -2.88, -0.02], ["N", 1.94, -2.21, -0.02], ["Ta", 1.83, 2.31, -0.03], ["Ta", -1.9, 2.31, -0.03], ["N", -1.98, -2.26, -0.02], ["Ta", 1.96, -1.16, 1.98], ["Ta", -1.99, -1.17, 1.98], ["Ta", 1.95, -1.16, -2.03], ["Ta", -1.98, -1.16, -2.02], ["N", -0.03, 3.15, -0.03]], "0": [["N", -1.66, 0.68, 1.25], ["N", 1.73, 0.67, 1.25], ["N", -1.66, 0.67, -1.38], ["N", 0.04, -1.63, 1.62], ["N", 1.74, 0.67, -1.38], ["N", 0.04, -1.62, -1.75], ["Ta", -1.83, 2.28, -0.07], ["Ta", 0.02, -2.92, -0.07], ["Ta", 1.87, 2.27, -0.07], ["Ta", -1.93, -1.21, 1.93], ["Ta", 2.0, -1.2, 1.93], ["Ta", -1.93, -1.2, -2.05], ["N", -1.94, -2.37, -0.08], ["N", 2.01, -2.31, -0.07], ["Ta", 2.0, -1.19, -2.05], ["N", 0.02, 3.12, -0.08]]}}}, "notes": {"on all the methods": ["Charges from +4 to 0 were calculated, in a supercell of 80 atoms whose images lie 10.3 Å apart. There, at one mean-value k-point, away from Γ, VASP relaxed 87 defect structures with PBEsol, and then, with r²SCAN, the best at each charge that the defect held. A relaxation stops, often at its first step in the second functional, once it is predicted to gain under 4 meV more in the first or 8 meV in the second (16 after its first step), and that gain is counted. One that runs out of steps may have up to 50 meV left. The size correction (after Kumagai and Oba) uses a static permittivity of 34 to 57 by axis. Of the structures in PBEsol, 60 began from random places, at charges of +4, +3, +2, +1 and 0, and two of these came to no usable end. Where PBEsol left other forms near the best there, the lowest few were relaxed in r²SCAN too. That stage found no clearly lower state that is counted.", "Only its likeliest places and some random ones were calculated, so a lower one may have been missed.", "A guest that takes a host atom's site, and leaves that atom between the others, can count as this defect too, but the search often misses such forms. The values aren't compared with those of the two as separate defects, which may cost less.", "Only the nearest neighbours are listed, so longer bonds may be left out.", "Every value leaves out spin–orbit coupling, which in r²SCAN hardly changes the host's gap.", "The host was relaxed with its symmetry kept. On a coarser k-mesh that both codes took, VASP's gap with the supercell's PAW files differs from our DFT code's in HSE06 by −0.074 eV (−3.2%), and in DD-RSH-CAM by −0.147 eV (−6.4%). The conduction-band bottom is set by our DFT code's gap, so depths below it from VASP's cells would change by as much against VASP's own.", "DD-RSH-CAM's share of exact exchange comes from the electronic permittivity in r²SCAN, and wasn't made self-consistent. Fitted to the screening in the random-phase approximation on r²SCAN's bands, its inverse range is 1.43 Å⁻¹.", "The search can still miss a lower structure. In 91 settled defects of a random sample, twelve further random starting structures at each charge that they held lowered the least energy at some Fermi level by over 0.1 eV in 11, in r²SCAN's first supercell. The median of those falls was 0.4 eV (17% of the gap), and the largest 1.9 eV. Counting unstable charges too, 27 of 424 states fell by over 0.1 eV. This record's values include no such further random structures.", "To scale any error here, 0.1 eV is 4.4% of this crystal's gap in HSE06. The tests and other runs of ours that the methods' notes cite mostly used earlier builds of the programs."], "on r²SCAN": ["Aligned by the mean electrostatic potential, HSE06's valence-band top lies 0.42 eV below r²SCAN's, and its conduction-band bottom 0.26 eV above r²SCAN's, whose gap is 1.58 eV with the supercell's settings. Unless it is said below, a deep level stays put while those edges move, so its depth changes by that edge's shift.", "With r²SCAN, VASP also relaxed the states that are stable or nearly so in a larger supercell, of 160 atoms whose images lie 12.9 Å apart, and corrected them likewise. That changed their energies by −0.10 eV at +4, −0.05 eV at +3, −0.03 eV at +2, −0.01 eV at +1 and −0.06 eV at 0. The results include those changes, while the structures and the relaxation that follows a capture are the first cell's. Any other charge takes the change of the nearest one that was repeated. Counting from the valence-band top, the first cell alone gave (+4/+3) at 1.46 eV; (+3/+2) at 1.64 eV; (+2/+1) at 2.16 eV; (+1/0) at 2.23 eV.", "At a charge of +4, it has 6 N at 2.10 to 2.22 Å. At a charge of +3, with one unpaired electron and 72% of the atoms' spin on one Ti, it has 6 N at 2.21 to 2.27 Å. At a charge of +2, with two unpaired electrons and 61% of the atoms' spin on one Ti, it has 6 N at 2.22 to 2.34 Å. At a charge of +1, with one unpaired electron and 62% of the atoms' spin on one Ti, it has 6 N at 2.23 to 2.35 Å. At a charge of 0, it has 6 N at 2.19 to 2.39 Å.", "By these energies the crystal can't form from N₂ at 1000 K and 1 bar (−1.03 eV for N), so the growth that needs the least of that gas is taken, whether or not it is the best. From its element at 0 K, whatever else that would form, it costs 3.22 eV less.", "At a charge of +3 the defect can capture a hole from the valence-band top, which frees 1.51 eV. The atoms then move, by 2.9 amu^½ Å in mass-weighted distance, and give 0.62 eV to phonons, so the emission peaks at 0.89 eV. Of that relaxation, 0.23 eV is the correction for the cell's size, mostly for the ions' polarisation beyond it. The motion and its forces are only those within the cell. By the forces that set off that motion, the phonons' mean energy is 48 meV, and so the Huang–Rhys factor is 13. That makes the band 0.41 eV wide at half its height in the cold, and 0.48 eV at 300 K. The two states' parabolas cross 0.32 eV up, which is the classical barrier to capture without light. Any error in HSE06's gap passes into these energies. Stiff modes rule the phonons' mean energy, so the Huang–Rhys factor is a lower bound. This isn't the light of a transition within Ti's own d or f shells, which wasn't calculated. In our tests of an earlier version of this method in GaN, emission peaks were 0.15 to 0.9 eV too low, or 4 to 26% of its gap.", "Where Ti has a partly filled d or f shell, its levels are less sure, since r²SCAN misplaces such a shell. No run was made at a negative charge, since the search stops where PBEsol shows no level of the defect's own for more electrons, so such a state isn't ruled out.", "With the Fermi level less than 1.24 eV above the valence-band top its energy is below zero, so it would form until it had pushed the Fermi level back.", "The charges +3 and +1 are stable by 0.07 eV at most, which is within this method's error, so they may not all be stable.", "The chemical potentials rest on energies at 0 K in r²SCAN, by our DFT code, of the elements, the host and any competing phases, each relaxed within its symmetry and searched for lower magnetic states in small cells. Those phases were picked from lists of known and predicted crystals by earlier calculations and learned potentials' estimates, so one may have been missed. Unmeasured cells that seem to be only the host with a little of the guest weren't counted.", "The potentials depend on a compound of which our lists have no measured structure. If it isn't really so stable, the defect would usually cost less."], "on HSE06": ["Our DFT code then relaxed the perfect cell and six of the defect's structures in HSE06, on the same lattice. The perfect cell's atoms moved by up to 0.01 Å, which gained 0.03 eV, and the defect's structures were given the same moves beforehand. The valence-band top and the gap of 2.27 eV are HSE06's by our DFT code for the crystal's own cell, whose atoms were relaxed likewise, but on a k-mesh and with its symmetry kept. That hardly changed the gap.", "At each structure's end our DFT code searched for a lower electronic state, with the net spin free. The atoms were held in that search, so it can miss a state that is lower only once they have moved. For the states that count it found none more than 0.03 eV lower.", "With r²SCAN, VASP also relaxed the states that are stable or nearly so in a larger supercell, of 160 atoms whose images lie 12.9 Å apart, and corrected them likewise. That changed their energies by −0.10 eV at +4, −0.05 eV at +3, −0.03 eV at +2, −0.01 eV at +1 and −0.06 eV at 0. HSE06 wasn't run in that cell, and its energies at those charges are given the same changes. Any other charge takes the change of the nearest one that was repeated.", "As the Fermi level rises through the gap, the defect's charge seems to go from +4 to +3, then +2, then +1, then 0. (+4/+3) lies 1.38 eV above the valence-band top and 0.90 eV below the conduction-band bottom. (+3/+2) lies 1.71 eV above the valence-band top and 0.56 eV below the conduction-band bottom. (+2/+1) isn't settled: at a charge of +1, a further electron may well be held like the one before it, but this method can't show by how much. (+1/0) isn't settled: at a charge of +1, a further electron may well be held like the one before it, but this method can't show by how much. It isn't known whether the defect can turn negative.", "Counting from the valence-band top, the study from r²SCAN's energies, in the same gap, has (+4/+3) at 1.51 eV; (+3/+2) at 1.66 eV; (+2/+1) at 2.18 eV; (+1/0) at 2.18 eV.", "At a charge of +4, it has 6 N at 2.08 to 2.21 Å. At a charge of +3, with one unpaired electron and 72% of the atoms' spin on one Ti, it has 6 N at 2.21 to 2.28 Å. At a charge of +2, with two unpaired electrons and 60% of the atoms' spin on one Ti, it has 6 N at 2.23 to 2.36 Å.", "The defect's own relaxation in HSE06 gained 0.02 eV at +4, 0.01 eV at +3, 0.02 eV at +2, 0.03 eV at +1 and 0.04 eV at 0.", "At a charge of +3 the defect can capture a hole from the valence-band top, which frees 1.38 eV. The atoms then move, by 2.8 amu^½ Å in mass-weighted distance, and give 0.75 eV to phonons, so the emission peaks at 0.62 eV. Of that relaxation, 0.24 eV is the correction for the cell's size, mostly for the ions' polarisation beyond it. The motion and its forces are only those within the cell. By the forces that set off that motion, the phonons' mean energy is 53 meV, and so the Huang–Rhys factor is 14. That makes the band 0.47 eV wide at half its height in the cold, and 0.53 eV at 300 K. The two states' parabolas cross 0.13 eV up, which is the classical barrier to capture without light. Any error in HSE06's gap passes into these energies. Stiff modes rule the phonons' mean energy, so the Huang–Rhys factor is a lower bound. This isn't the light of a transition within Ti's own d or f shells, which wasn't calculated. This hybrid's light, as it's calculated here, wasn't checked against measurement.", "Where Ti has a partly filled d or f shell, its levels are less sure, since its starting structures and spins come from semilocal functionals, and a hybrid too can misplace such a shell.", "These further numbers aren't settled. By HSE06's own states, at +4, +3, +2, +1 and 0, (+2/+1) lies 0.08 eV inside the conduction band, and (+1/0) lies 0.09 eV inside the conduction band."], "on DD-RSH-CAM": ["Our DFT code then relaxed the perfect cell and six of the defect's structures in DD-RSH-CAM, on the same lattice. The perfect cell's atoms moved by up to 0.01 Å, which gained 0.04 eV, and the defect's structures were given the same moves beforehand. The valence-band top and the gap of 2.31 eV are DD-RSH-CAM's by our DFT code for the crystal's own cell, whose atoms were relaxed likewise, but on a k-mesh and with its symmetry kept. That widened the gap by 0.01 eV. DD-RSH-CAM's share of exact exchange falls from 100% at short range to 11% at long range, which is the inverse of the crystal's electronic permittivity, and is half way between at 0.3 Å. Where a band edge is made of d levels whose shell isn't full, DD-RSH-CAM's gap can be far too wide: by 1 to 3 eV in the monoxides from MnO to NiO (Liu et al., 2020, J. Phys.: Condens. Matter 32, 015502). In our tests it is 0.7 eV too wide in TiO₂, whose shell is empty, and in LiCoO₂, whose cobalt has no moment, it is 6.5 eV where HSE06 gives 4.2.", "At each structure's end our DFT code searched for a lower electronic state, with the net spin free. The atoms were held in that search, so it can miss a state that is lower only once they have moved. For the states that count it found none more than 0.03 eV lower.", "With r²SCAN, VASP also relaxed the states that are stable or nearly so in a larger supercell, of 160 atoms whose images lie 12.9 Å apart, and corrected them likewise. That changed their energies by −0.10 eV at +4, −0.05 eV at +3, −0.03 eV at +2, −0.01 eV at +1 and −0.06 eV at 0. DD-RSH-CAM wasn't run in that cell, and its energies at those charges are given the same changes. Any other charge takes the change of the nearest one that was repeated.", "As the Fermi level rises through the gap, the defect's charge seems to go from +4 to +3, then +2, then +1, then 0. (+4/+3) lies 1.39 eV above the valence-band top and 0.92 eV below the conduction-band bottom. (+3/+2) lies 1.76 eV above the valence-band top and 0.55 eV below the conduction-band bottom. (+2/+1) isn't settled: at a charge of +1, a further electron may well be held like the one before it, but this method can't show by how much. (+1/0) isn't settled: at a charge of +1, a further electron may well be held like the one before it, but this method can't show by how much. It isn't known whether the defect can turn negative.", "Counting from the valence-band top, the study from r²SCAN's energies, in HSE06's gap of 2.3 eV, has (+4/+3) at 1.51 eV; (+3/+2) at 1.66 eV; (+2/+1) at 2.18 eV; (+1/0) at 2.18 eV. That puts (+4/+3) 0.76 eV, (+3/+2) 0.62 eV, (+2/+1) 0.09 eV and (+1/0) 0.09 eV below HSE06's conduction-band bottom.", "At a charge of +4, it has 6 N at 2.08 to 2.21 Å. At a charge of +3, with one unpaired electron and 75% of the atoms' spin on one Ti, it has 6 N at 2.21 to 2.28 Å. At a charge of +2, with two unpaired electrons and 63% of the atoms' spin on one Ti, it has 6 N at 2.24 to 2.38 Å.", "The defect's own relaxation in DD-RSH-CAM gained 0.02 eV at +4, 0.01 eV at +3, 0.03 eV at +2, 0.04 eV at +1 and 0.03 eV at 0.", "At a charge of +3 the defect can capture a hole from the valence-band top, which frees 1.39 eV. The atoms then move, by 2.8 amu^½ Å in mass-weighted distance, and give 0.77 eV to phonons, so the emission peaks at 0.62 eV. Of that relaxation, 0.25 eV is the correction for the cell's size, mostly for the ions' polarisation beyond it. The motion and its forces are only those within the cell. By the forces that set off that motion, the phonons' mean energy is 53 meV, and so the Huang–Rhys factor is 15. That makes the band 0.48 eV wide at half its height in the cold, and 0.54 eV at 300 K. The two states' parabolas cross 0.13 eV up, which is the classical barrier to capture without light. Any error in DD-RSH-CAM's gap passes into these energies. Stiff modes rule the phonons' mean energy, so the Huang–Rhys factor is a lower bound. This isn't the light of a transition within Ti's own d or f shells, which wasn't calculated. This hybrid's light, as it's calculated here, wasn't checked against measurement.", "Where Ti has a partly filled d or f shell, its levels are less sure, since its starting structures and spins come from semilocal functionals, and a hybrid too can misplace such a shell.", "These further numbers aren't settled. By DD-RSH-CAM's own states, at +4, +3, +2, +1 and 0, (+2/+1) lies 0.09 eV inside the conduction band, and (+1/0) lies 0.10 eV inside the conduction band."]}, "run_times": ["HSE06 single point, with a search for lower states, in our DFT code, 2 runs (80 to 81 atoms): 589 to 618 s each on 8 vCPUs (AMD EPYC, Intel Xeon).", "HSE06 relaxation, with a search for lower states, in our DFT code, 7 runs (80 to 81 atoms): 414 to 3,133 s each on 8 vCPUs (AMD EPYC, Intel Xeon).", "HSE06 band edges of the host in our DFT code (16 atoms): 33 s on 16 vCPUs (AMD EPYC).", "HSE06 relaxation of the host's own cell in our DFT code (16 atoms): 104 s on 8 vCPUs (AMD EPYC).", "HSE06 band edges of the host in our DFT code (16 atoms): 78 s on 8 vCPUs (AMD EPYC).", "DD-RSH-CAM single point, with a search for lower states, in our DFT code, 2 runs (80 to 81 atoms): 508 to 937 s each on 8 vCPUs (AMD EPYC, Intel Xeon).", "DD-RSH-CAM relaxation, with a search for lower states, in our DFT code, 7 runs (80 to 81 atoms): 778 to 10,185 s each on 8 vCPUs (AMD EPYC, Intel Xeon).", "DD-RSH-CAM band edges of the host in our DFT code (16 atoms): 43 s on 16 vCPUs (AMD EPYC).", "DD-RSH-CAM relaxation of the host's own cell in our DFT code (16 atoms): 138 s on 8 vCPUs (AMD EPYC).", "DD-RSH-CAM band edges of the host in our DFT code (16 atoms): 245 s on 8 vCPUs (Intel Xeon).", "HSE06 single point of a reference in our DFT code (2 atoms): 49 s on 8 vCPUs (Intel Xeon).", "r²SCAN single point, with a search for lower states, in our DFT code, 6 runs (80 to 81 atoms): 58 to 393 s each on 8 vCPUs (AMD EPYC, Intel Xeon).", "r²SCAN single point of a reference in our DFT code (2 atoms): 10 s on 8 vCPUs (AMD EPYC).", "G₀W₀ of the host in our DFT code (16 atoms): 69 s on 16 vCPUs (Intel Xeon).", "G₀W₀ of a doped supercell in our DFT code, 2 runs (81 atoms): 144 to 175 s each on 16 vCPUs (AMD EPYC)."]}